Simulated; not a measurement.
{"formula": "La8As4P3S", "space_group": "R-3m", "property": "orbital make-up of the electronic states", "method": {"name": "r²SCAN+rVV10, with Löwdin's projections of the states", "program": "our DFT code", "known_error": "In our tests on 61 crystals, our DFT code and VASP agreed within 0.05 eV on a centre and 1 point on a share nine times in ten, but another choice of orbitals often changes a share by 10 to 60% of itself, and typically moves a centre by 0.1 eV, or by 0.3 for an early metal's d and 0.7 for a metal's p."}, "notes": ["Our DFT code projects the states on free atoms' orbitals, made orthogonal by Löwdin's method, and our own script averages over energy, so counts and shares are approximate.", "A shell's centre is the mean energy of the middle 80% of its filled states, over all its element's atoms, and its marks are the means around their 10% and 90% points. Its count includes its share of the bonds, so a formally empty shell has one too.", "Energies are from the Fermi level, and states are counted down to −12 eV, or −17 for La 5d, As 4s, As 4p, P 3p and S 3p. A shell may have gaps between its marks, so its centre is a mean and needn't be a level. Weight in a distant band can pull a mark far out, and the centre too.", "Densities of states are of both spins, and are converged to about 5%, except beside narrow peaks and in dips. Those at the Fermi level are averaged over about 0.1 eV, so beside a steep edge they take in its tail.", "The rest of the states lies in shells that aren't named, such as most elements' outer s, or in no orbital, as between the atoms. Most metals' empty p shells aren't projected on, so their neighbours' counts and shares take in part of that weight.", "The d shell of La is wide enough to take in part of the neighbours' states, so its weight in the filled states and at the Fermi level can be too high.", "The f shell of La is empty in the free atom, so its count is mixed in from other states, and its weight in the filled states and at the Fermi level depends much on the projection."], "structure": {"cell": {"a": 8.614, "c": 21.087}, "sites": [["La", "6c", 0, 0, 0.2483], ["La", "18h", 0.1654, 0.8346, 0.0845], ["As", "3a", 0, 0, 0], ["As", "9e", 0.5, 0, 0], ["P", "9d", 0.5, 0, 0.5], ["S", "3b", 0, 0, 0.5]], "relaxed_in": "r²SCAN+rVV10", "starting_structure": "a calculated one from the Alexandria database"}, "values": {"filled_shells": {"La 5d": {"electrons_per_atom": 1.9, "centre_eV": null, "lower_mark_eV": null, "upper_mark_eV": -1.3}, "La 4f": {"electrons_per_atom": 0.2, "centre_eV": -1.88, "lower_mark_eV": -5.0, "upper_mark_eV": -1.0}, "As 4s": {"electrons_per_atom": 1.5, "centre_eV": -10.12, "lower_mark_eV": -10.3, "upper_mark_eV": -9.7}, "As 4p": {"electrons_per_atom": 3.8, "centre_eV": -2.1, "lower_mark_eV": -3.1, "upper_mark_eV": -1.4}, "P 3p": {"electrons_per_atom": 3.9, "centre_eV": -2.23, "lower_mark_eV": -3.1, "upper_mark_eV": -1.4}, "S 3p": {"electrons_per_atom": 4.6, "centre_eV": -4.08, "lower_mark_eV": -4.3, "upper_mark_eV": -2.9}}, "states_at_the_fermi_level_per_eV_per_atom": 0.18, "mean_states_per_eV_per_atom_in_ranges_from_the_fermi_level": {"−1.5 to 0 eV": 0.25, "−0.3 to 0 eV": 0.14, "0 to 0.3 eV": 0.22, "0 to 1.5 eV": 0.47}, "shares_at_the_fermi_level_percent": {"La 5d": 75, "La 4f": 8, "As 4p": 7, "P 3p": 5, "S 3p": 1, "the rest": 3}, "states_at_the_fermi_level_per_eV_per_atom_of_its_element": {"La 5d": 0.27, "La 4f": 0.029, "As 4s": 0.0, "As 4p": 0.053, "P 3p": 0.051, "S 3p": 0.023}}, "ground_state": {"method": "r²SCAN+rVV10", "program": "our DFT code", "energy_above_hull_meV_per_atom": 4, "magnetic_order": "none"}, "notes_on_the_results": {"notes": ["Part of La 5d lies far down, among the s bands, which pull its lower mark down to −8.6 eV, and can pull its centre too, which comes out at −2.81 eV, so neither is given as a value.", "Within 1.5 eV of the Fermi level the density of states, per eV and atom and averaged over about 0.1 eV, is highest (1.00) at the lower end of that range. Within 1.5 eV of the Fermi level it is lowest (0.014) at −0.70 eV."]}, "run_times": {"this_property": ["Our DFT code, r²SCAN+rVV10 single point with density of states (16 atoms, 5×5×5 k-mesh, 10×10×10 k-mesh for the density of states): 48 s on 16 vCPUs (AMD EPYC)."]}}